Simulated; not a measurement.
{"formula": "Ti2CBi", "space_group": "P6_3/mmc", "property": "optical response and colour of a metal", "method": {"name": "r²SCAN", "program": "dft", "known_error": "In our tests on 21 metals, its reflectance near 633 nm missed the measured one by 4 percentage points in the median, but by 19 to 28 in copper, TiN and AuAl₂, and in an earlier test by 38 in VN."}, "notes": ["The spectrum is that of independent particles, without local fields or spin–orbit coupling. The free electrons' damping isn't calculated, but taken as 0.1 eV. The transitions between bands are smeared by 0.1 eV, and their lifetimes, which would smooth peaks and dips, are left out.", "A reflectance is a flat surface's at normal incidence, and the colour is that of its mirror reflection in daylight. They and ε are means over polarisations. The film is free-standing and has that mean ε, and the sunlight is AM1.5G. The sphere is far smaller than the wavelength, and a value for a range is a mean over photon energy. The dip is the lowest clear local minimum from 390 to 750 nm, and its place is only rough.", "The lowest plasmon is taken as the first energy at which ε₁ rises through zero with an ε₂ under 2, or under 5 if that zero is sharp. The strongest peak of energy loss can lie far higher. Over 8 eV ε₁ often grazes zero, so the plasmon can be many eV wide, and another zero could have counted. Its energy hasn't been tested against measurement."], "structure": {"cell": {"a": 3.288, "c": 13.584}, "sites": [["Ti", "4f", "1/3", "2/3", 0.5764], ["C", "2a", 0, 0, 0], ["Bi", "2c", "1/3", "2/3", 0.25]], "relaxed_in": "r²SCAN", "starting_structure": "a calculated one, made by putting other elements into a structure from the Materials Project or the Crystallography Open Database and relaxing it with the learned potential PET-OMat"}, "values": {"unscreened_plasma_energy_of_free_electrons_eV": 5.09, "least_unscreened_plasma_energy_over_polarisations_eV": 3.02, "polarisation_of_plasmon_and_onset": "across c", "lowest_plasmon_eV": 16.06, "interband_onset_eV": null, "reflectance_percent": {"450 nm": 44, "550 nm": 50, "633 nm": 56, "650 nm": 56}, "permittivity_at_633_nm": {"ε1": -2.8, "ε2": 19}, "dip_in_reflectance": {"wavelength_nm": 480, "reflectance_percent": 44}, "interband_ε2": {"0.5 eV": 46, "0.75 eV": 39, "1 eV": 32, "1.25 eV": 25, "1.5 eV": 21, "2 eV": 18, "3 eV": 14, "5 eV": 14}, "plasmonic_quality_−ε1/ε2_at_633_nm": 0.15, "colour_CIELAB": {"L*": 76, "a*": 3, "b*": 7, "C*": 8}, "sunlight_absorbed_by_an_opaque_piece_percent": 41, "daylight_through_a_10_nm_film_percent": 29, "width_of_hyperbolic_range_eV": 0.0, "absorption_of_a_small_sphere_in_water_um2_per_um3": {"400 to 700 nm": 16, "700 to 1350 nm": 5.4}, "mean_interband_ε2_from_800_to_2500_nm": 31}, "ground_state": {"method": "r²SCAN", "program": "dft", "energy_above_hull_meV_per_atom": 61, "magnetic_order": "none"}, "notes_on_the_results": {"notes": ["The free electrons' plasma energy is 5.09 eV (5.9 across c and 3.0 along c). The plasmon is given for light polarised across c, where the crystal conducts best. That polarisation's ε₁ first rises through zero at 2.75 eV, but with an ε₂ of 15 that is too damped to count as a plasmon. The lowest zero that is sharp, or has little loss, is the plasmon at 16.06 eV.", "Up to 8 eV, the mean ε₂ of the transitions between bands has local peaks of 14 at 4.3 eV and 7.1 at 7.1 eV. For light polarised across c, the ε₂ of the transitions between bands is already over 1 at 0.3 eV, the lowest energy that is looked at, so no onset is given. A clear window, in which it stays under 1 just above the plasmon, is looked for only where the plasmon lies under 5 eV.", "At 633 nm, depending on the polarisation, it reflects 55% across c and 57% along c, a contrast of 2 points.", "The absorption of a small sphere of it in water has no strong, clear peak between 0.5 and 5 eV, but rises to 38 μm² per μm³ by 5 eV. The sphere's plasmon needs ε₁ near −3.5 and a small ε₂.", "From 4.27 eV to 5.03 eV, ε₁ is negative for one polarisation and positive for another, and that is the widest of several such stretches. But to count as hyperbolic it has to be larger in size than ε₂ in both, and no such range is 0.05 eV wide. Within that stretch it comes nearest at 4.46 eV, where ε is −1.9 + 13i across c and 2.4 + 17i along c.", "The remaining notes are on the crystal's structure and ground state.", "The crystal lies 61 meV per atom above another structure of this formula, one built by analogy with a form of Ti₂AuC, in space group P2_1/m."]}, "run_times": {"this_property": ["r²SCAN single point with independent-particle optics (8 atoms, 676 k-points, 105 bands, k·p interpolation between the k-points): 67 s on 4 vCPUs (AMD EPYC)."]}}